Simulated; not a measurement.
{"material": "amorphous Zr₀.₆Nd₀.₄O₁.₈ on GaN", "family": "amorphous insulators on GaN and silicon carbide", "design": {"channel": "GaN", "host": "Zr", "guest": "Nd", "share": 0.4, "nitrogen": 0}, "what": "one cell of amorphous Zr₀.₆Nd₀.₄O₁.₈", "formula": "Nd14Zr21O63", "method": "Quenched from the melt with the learned potential PET-MAD, which also gave the vibrations, and relaxed with its cell in r²SCAN (our DFT code). The gap with vibrations is from one snapshot, so its difference from the gap at rest is noisy. A gap is at Γ. It passes over one filled level for every 20 anions, and up to as many empty ones that are spread over fewer than ten atoms. The optical permittivity is from r²SCAN in VASP.", "check_against_measurements": {"summary": "Barriers for holes were compared with 18 photoemission values from three groups, mostly of simple oxides on GaN. A change of insulator within one group's values was 0.63 eV off, against 1.03 eV for predicting no change, but among the metal oxides alone it was hardly better than predicting no change. Barriers for electrons failed the same check (1.6 eV off, no better than no change), and oxynitrides, the interface's own dipole and the other properties are unchecked.", "properties": {"barrier for holes": {"bar": "missed, with an error in a change of 0.63 eV, where 0.5 was allowed and predicting no change gives 1.03", "least_change_taken_as_resolved": "0.65 eV"}}, "failed": {"barrier for electrons": "an error in a change of 1.63 eV, against a bar of 0.50 and 1.60 for predicting no change"}}, "known_limit": "Against 12 measured cases on GaN and SiC, ten of this method's conduction edges were within about 0.8 eV, as often high as low. MgO's was about 3 eV too low, and that of an oxide of Al and Ti 1.5 eV too high. So a change in the barrier for electrons between insulators was no better than predicting none. Where our DFT code holds a lanthanide's 4f shell in the core, it uses pslibrary's PAW files with an added f projector. That projector was set by agreement with VASP, so a repeat in VASP isn't wholly independent.", "caveats": ["The learned potential treated Nd as La. DFT has Nd with its 4f shell in the core, so the edges leave out any 4f levels.", "By our own rule, a cell is partly crystallised if its cations' strongest Bragg peak is over half a perfect crystal's. Glassy ones have 0.15 to 0.4 of it, and some lie between.", "The hybrid's gaps of these glasses can miss those of real films by about 2 eV either way. Silica's is 9.9 eV against a measured 8.9 (Afanas'ev and Stesmans, 2000), and MgO's barriers on GaN are 2.3 eV for holes and 0.1 for electrons, against a measured 1.2 and 2.8 (Supardan and colleagues, 2019)."], "quench_ps": 13.8, "partly_crystallised": false, "density_g_cm3": 5.914, "optical_permittivity_zz": 4.244, "gap_ev": {"r2scan": 4.269, "hse06": 5.334, "dielectric_dependent_pbe0": 5.961, "dielectric_dependent_pbe0_with_vibrations": 5.281}, "cations": {"Nd": {"anions_around": 7.429, "median_bond_angstrom": 2.466}, "Zr": {"anions_around": 6.048, "median_bond_angstrom": 2.103}}, "largest_force_left_ev_angstrom": 0.046, "structure_from_learned_potential": {"lattice_angstrom": [[11.256, 0.0, 0.0], [0.0, 11.256, 0.0], [0.0, 0.0, 11.256]], "sites_fractional": [["O", 0.8411, 0.0409, 0.0807], ["O", 0.9715, 0.5542, 0.5802], ["O", 0.2319, 0.3346, 0.793], ["O", 0.291, 0.5189, 0.0271], ["Nd", 0.6138, 0.5964, 0.8131], ["Zr", 0.7381, 0.1503, 0.9538], ["O", 0.7793, 0.5291, 0.2436], ["Nd", 0.019, 0.2477, 0.3991], ["Zr", 0.2845, 0.0778, 0.3001], ["O", 0.6913, 0.2766, 0.1047], ["O", 0.9869, 0.908, 0.4976], ["Nd", 0.84, 0.4105, 0.6774], ["O", 0.7382, 0.5744, 0.534], ["O", 0.3819, 0.4826, 0.531], ["O", 0.0605, 0.9575, 0.0125], ["Nd", 0.8732, 0.4183, 0.0745], ["O", 0.3904, 0.3063, 0.0833], ["O", 0.7292, 0.8118, 0.1755], ["Nd", 0.5422, 0.2575, 0.7203], ["Zr", 0.0628, 0.2638, 0.8451], ["O", 0.6961, 0.0419, 0.28], ["O", 0.0193, 0.2509, 0.6703], ["Zr", 0.2097, 0.1888, 0.6311], ["O", 0.5778, 0.6469, 0.3646], ["Zr", 0.4868, 0.0381, 0.5194], ["Zr", 0.3858, 0.6801, 0.0519], ["Zr", 0.1302, 0.6148, 0.2564], ["O", 0.9817, 0.4237, 0.8659], ["Nd", 0.9383, 0.7543, 0.6315], ["O", 0.2054, 0.3319, 0.5159], ["O", 0.829, 0.7355, 0.4093], ["O", 0.2252, 0.906, 0.3158], ["O", 0.1683, 0.0861, 0.4863], ["Nd", 0.7047, 0.2373, 0.3413], ["Zr", 0.5898, 0.9454, 0.1854], ["Zr", 0.0012, 0.1223, 0.0982], ["Zr", 0.3045, 0.4972, 0.8547], ["O", 0.641, 0.7823, 0.8999], ["Zr", 0.6724, 0.7579, 0.5141], ["O", 0.2713, 0.0401, 0.1232], ["O", 0.535, 0.3833, 0.3828], ["Zr", 0.8675, 0.5463, 0.4088], ["Zr", 0.2255, 0.3721, 0.1364], ["Nd", 0.3968, 0.7777, 0.3647], ["Zr", 0.1623, 0.8921, 0.4917], ["O", 0.0525, 0.0378, 0.2472], ["O", 0.2518, 0.7979, 0.003], ["O", 0.1423, 0.2432, 0.0219], ["O", 0.9939, 0.7875, 0.8381], ["O", 0.2184, 0.2509, 0.2771], ["O", 0.3467, 0.9216, 0.5187], ["O", 0.9149, 0.2147, 0.9502], ["O", 0.084, 0.4868, 0.1311], ["O", 0.278, 0.7048, 0.2002], ["O", 0.5715, 0.0084, 0.6845], ["Zr", 0.5599, 0.3712, 0.0181], ["Nd", 0.1738, 0.5497, 0.5645], ["O", 0.7538, 0.9996, 0.8536], ["O", 0.8975, 0.6319, 0.0172], ["Zr", 0.3521, 0.3526, 0.3989], ["O", 0.2794, 0.4739, 0.284], ["O", 0.3995, 0.1741, 0.4077], ["O", 0.4444, 0.9866, 0.2841], ["O", 0.5433, 0.5563, 0.0875], ["O", 0.8635, 0.1194, 0.4378], ["O", 0.7021, 0.4412, 0.9322], ["O", 0.4061, 0.6523, 0.8729], ["O", 0.0407, 0.5093, 0.3704], ["O", 0.3965, 0.9605, 0.8695], ["O", 0.5409, 0.6719, 0.606], ["O", 0.1912, 0.7037, 0.4267], ["O", 0.8412, 0.3708, 0.4531], ["O", 0.9401, 0.2594, 0.2052], ["O", 0.6259, 0.1637, 0.5243], ["O", 0.623, 0.4294, 0.6565], ["O", 0.1674, 0.1038, 0.7959], ["Nd", 0.8489, 0.8494, 0.9838], ["Zr", 0.6501, 0.6506, 0.2024], ["O", 0.1629, 0.5869, 0.7861], ["O", 0.5005, 0.775, 0.1639], ["O", 0.5943, 0.0115, 0.0232], ["O", 0.0385, 0.7639, 0.2068], ["Nd", 0.1924, 0.8837, 0.8281], ["O", 0.8396, 0.6043, 0.7723], ["Zr", 0.5614, 0.5111, 0.5107], ["Nd", 0.8776, 0.934, 0.32], ["Zr", 0.1632, 0.8784, 0.1407], ["Nd", 0.3394, 0.1395, 0.9578], ["O", 0.7479, 0.2216, 0.767], ["O", 0.5808, 0.8921, 0.446], ["O", 0.4708, 0.4222, 0.8535], ["O", 0.5576, 0.2079, 0.9194], ["Nd", 0.7832, 0.0646, 0.6314], ["O", 0.1505, 0.8041, 0.6449], ["O", 0.7598, 0.8499, 0.6355], ["Zr", 0.5719, 0.9353, 0.851], ["Zr", 0.9863, 0.6067, 0.8718], ["O", 0.3795, 0.1513, 0.6428]]}, "structure_after_r2scan": {"lattice_angstrom": [[11.083, 0.101, -0.117], [0.101, 11.208, -0.214], [-0.117, -0.214, 11.18]], "sites_fractional": [["O", 0.8415, 0.0414, 0.0855], ["O", 0.9725, 0.5553, 0.5792], ["O", 0.2307, 0.3208, 0.8052], ["O", 0.2892, 0.5167, 0.0205], ["Nd", 0.6165, 0.589, 0.8189], ["Zr", 0.7379, 0.1468, 0.9557], ["O", 0.7803, 0.5241, 0.2408], ["Nd", 0.0205, 0.2408, 0.4026], ["Zr", 0.2769, 0.0802, 0.3007], ["O", 0.6886, 0.2771, 0.11], ["O", 0.9842, 0.9043, 0.502], ["Nd", 0.8459, 0.4107, 0.6699], ["O", 0.7383, 0.5735, 0.5304], ["O", 0.3796, 0.4821, 0.5416], ["O", 0.0588, 0.9584, 0.0099], ["Nd", 0.8704, 0.4181, 0.073], ["O", 0.3903, 0.3064, 0.0809], ["O", 0.7322, 0.8148, 0.1751], ["Nd", 0.5555, 0.2577, 0.7191], ["Zr", 0.0544, 0.2569, 0.8471], ["O", 0.6958, 0.043, 0.2819], ["O", 0.014, 0.2493, 0.6692], ["Zr", 0.2116, 0.1952, 0.6349], ["O", 0.5711, 0.6449, 0.3656], ["Zr", 0.4878, 0.0411, 0.5151], ["Zr", 0.3868, 0.6766, 0.0483], ["Zr", 0.1279, 0.6231, 0.2528], ["O", 0.9765, 0.42, 0.8664], ["Nd", 0.9416, 0.7531, 0.638], ["O", 0.1982, 0.3375, 0.5204], ["O", 0.825, 0.7326, 0.4054], ["O", 0.223, 0.9079, 0.3155], ["O", 0.1661, 0.088, 0.4884], ["Nd", 0.7089, 0.2386, 0.3423], ["Zr", 0.5874, 0.9469, 0.1844], ["Zr", 0.0021, 0.1259, 0.1039], ["Zr", 0.3043, 0.4911, 0.8469], ["O", 0.6457, 0.7812, 0.8961], ["Zr", 0.6725, 0.7573, 0.519], ["O", 0.2708, 0.0403, 0.1208], ["O", 0.5334, 0.3799, 0.3858], ["Zr", 0.8707, 0.5447, 0.4084], ["Zr", 0.225, 0.3744, 0.1352], ["Nd", 0.399, 0.7845, 0.3597], ["Zr", 0.1639, 0.8913, 0.4935], ["O", 0.0535, 0.0474, 0.2558], ["O", 0.2531, 0.7965, 0.9961], ["O", 0.1416, 0.2385, 0.0228], ["O", 0.9925, 0.7834, 0.8408], ["O", 0.2145, 0.2564, 0.277], ["O", 0.3487, 0.9225, 0.5222], ["O", 0.9121, 0.2172, 0.9589], ["O", 0.0812, 0.4929, 0.1239], ["O", 0.2753, 0.7083, 0.1938], ["O", 0.5751, 0.0126, 0.6808], ["Zr", 0.5582, 0.3703, 0.0198], ["Nd", 0.1768, 0.5622, 0.5592], ["O", 0.7565, 0.9957, 0.8544], ["O", 0.8878, 0.6339, 0.0171], ["Zr", 0.3476, 0.3545, 0.4019], ["O", 0.2804, 0.4783, 0.2836], ["O", 0.3929, 0.1773, 0.4131], ["O", 0.443, 0.9888, 0.2922], ["O", 0.5465, 0.5566, 0.0876], ["O", 0.8651, 0.1164, 0.4386], ["O", 0.7042, 0.4346, 0.9354], ["O", 0.4091, 0.645, 0.8707], ["O", 0.0466, 0.5211, 0.369], ["O", 0.3929, 0.9576, 0.8622], ["O", 0.5451, 0.675, 0.6157], ["O", 0.2012, 0.7093, 0.4222], ["O", 0.8473, 0.3681, 0.4519], ["O", 0.9388, 0.267, 0.2101], ["O", 0.6286, 0.1653, 0.5228], ["O", 0.6307, 0.4313, 0.6576], ["O", 0.1645, 0.096, 0.7925], ["Nd", 0.8436, 0.8492, 0.9852], ["Zr", 0.6543, 0.6535, 0.2071], ["O", 0.1594, 0.5766, 0.7757], ["O", 0.5012, 0.7763, 0.1658], ["O", 0.5914, 0.0083, 0.0215], ["O", 0.0333, 0.7752, 0.2048], ["Nd", 0.1872, 0.8868, 0.8293], ["O", 0.8364, 0.601, 0.7703], ["Zr", 0.56, 0.5129, 0.5146], ["Nd", 0.8795, 0.9321, 0.3195], ["Zr", 0.1654, 0.8784, 0.1357], ["Nd", 0.3375, 0.1405, 0.9512], ["O", 0.7574, 0.2174, 0.7659], ["O", 0.5828, 0.8893, 0.4431], ["O", 0.4739, 0.4156, 0.8489], ["O", 0.5556, 0.2022, 0.9156], ["Nd", 0.7863, 0.0635, 0.6265], ["O", 0.1529, 0.7965, 0.6436], ["O", 0.7649, 0.8541, 0.637], ["Zr", 0.5712, 0.9328, 0.8435], ["Zr", 0.9831, 0.6034, 0.8758], ["O", 0.3843, 0.1602, 0.6474]]}, "run_times": ["r²SCAN and HSE06 on the channel's crystal in our DFT code (4 atoms): 11 s on 16 vCPUs (Intel Xeon).", "melt, quench and vibrations of the glass with PET-MAD, 6 runs (98 atoms): 2,039 to 2,282 s each on 4 vCPUs (AMD EPYC).", "r²SCAN relaxation of the glass in our DFT code, 6 runs (98 atoms): 210 to 508 s each on 16 vCPUs (AMD EPYC, Intel Xeon).", "levels of the glass in our DFT code, once with HSE06 and twice with dielectric-dependent PBE0, 6 runs (98 atoms): 217 to 545 s each on 16 vCPUs (AMD EPYC, Intel Xeon).", "melt and quench of the insulator on the channel with PET-MAD, 10 runs (275 atoms): 1,244 to 3,643 s each on 16 vCPUs (AMD EPYC).", "r²SCAN relaxation of the stack in our DFT code, 10 runs (365 atoms): 394 to 946 s each on 16 vCPUs (AMD EPYC, Intel Xeon)."]}